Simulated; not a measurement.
{"formula": "Ag3Zr3S8", "space_group": "R-3m", "property": "Bader charges", "method": {"name": "r²SCAN, with Bader's analysis of the density", "program": "our DFT code", "known_error": "In our tests on over 100 crystals, our DFT code's and VASP's mean charges of an element differed by 0.01 e in the median, and by about 0.3 e at most, in perchlorates, where our DFT code's match a calculation with all the electrons."}, "notes": ["Sites are numbered by element in the order of the structure's list, and are given only where an element's atoms differ by 0.05 e or more.", "A Bader charge is not an oxidation state: in a salt it's usually smaller, and in an alloy it also counts how the atoms share the space.", "Our own script averages the atoms' charges, and gives any maximum of the density on a bond between two like atoms of a non-metal or metalloid to those atoms.", "Electrons between the atoms, as in an electride, count as an atom's unless the density has a maximum there."], "structure": {"cell": {"a": 7.585, "c": 18.814}, "sites": [["Ag", "3a", 0, 0, 0], ["Ag", "6c", 0, 0, 0.3785], ["Zr", "9d", 0.5, 0, 0.5], ["S", "6c", 0, 0, 0.2427], ["S", "18h", 0.1555, 0.8445, 0.0907]], "relaxed_in": "r²SCAN", "starting_structure": "a calculated one from the Alexandria database"}, "values": {"mean_charges_e": {"Ag": 0.54, "Zr": 2.2, "S": -1.03}, "charges_of_unlike_sites_e": {"Ag1": 0.6, "Ag2": 0.52, "S1": -1.13, "S2": -1.0}, "mean_basin_volumes_Å3": {"Ag": 20.5, "Zr": 12.6, "S": 26.7}}, "ground_state": {"method": "r²SCAN", "program": "our DFT code", "energy_above_hull_meV_per_atom": 34, "magnetic_order": "none"}, "run_times": {"this_property": ["Our DFT code, r²SCAN single point with Bader charges (14 atoms, 7×7×7 k-mesh): 17 s on 16 vCPUs (Intel Xeon)."]}}